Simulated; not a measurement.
{"formula": "NO3Br", "space_group": "P2_12_12_1", "property": "lattice thermal conductivity", "of": {"temperature_K": 300}, "method": {"name": "the phonons' Boltzmann equation by relaxation times, with three-phonon and isotope scattering, and wave-like tunnelling between branches, on forces from r²SCAN+rVV10", "program": "The DFT code and phono3py 4.13, with our own scripts for the force constants", "known_error": "In our tests near 300 K, some in PBEsol, crystals that were too anharmonic for this method or had imaginary modes came out at 0.3 to 4 times the measured value."}, "notes": ["The crystal is taken as perfectly ordered, and any mixing of its elements on one kind of site, as in a solid solution, would usually lower the conductivity, and greatly if their masses differ widely.", "An element's sites are numbered in the order in which the structure lists them.", "Wavevectors q are in the reciprocal axes of the conventional cell.", "The remaining notes are on the crystal's structure and ground state.", "The gap in r²SCAN+rVV10 is typically 20 to 30% too narrow, by our tests."], "caution": "Some of these results are doubtful; see the notes after them.", "structure": {"cell": {"a": 4.078, "b": 6.507, "c": 11.492}, "sites": [["N", "4a", 0.1722, 0.0131, 0.4719], ["Br", "4a", 0.2394, 0.0202, 0.2308], ["O", "4a", 0.0287, 0.0745, 0.5618], ["O", "4a", 0.0319, 0.0945, 0.3768], ["O", "4a", 0.0988, 0.1008, 0.9669]], "relaxed_in": "r²SCAN+rVV10", "starting_structure": "a calculated one from the Materials Project"}, "values": {"conductivity_W_per_m_K": null}, "ground_state": {"method": "r²SCAN+rVV10", "program": "dft", "energy_above_hull_meV_per_atom": 39, "magnetic_order": "none"}, "notes_on_the_results": {"notes": ["The conductivity isn't settled, since the fitted force constants give imaginary phonons, among them one of 14i cm⁻¹ at q = (0, 0, 1/4) (in the Brillouin zone of P2_12_12_1), with 56% of its kinetic energy on Br and 35% on O (12% on O2 and 11% on O1), so the crystal may be unstable at 0 K in this method, though the error from the fit or the k-points can be as large in a soft mode.", "With the imaginary modes simply left out, phono3py gives 2.4 W/(m K) at 300 K, as a mean over directions, with principal values from 0.63 to 6.0. That is by relaxation times and tunnelling, and without four-phonon scattering. It may be far off, and counts as no value. In our test in DFT, five real crystals with modes of up to 110i cm⁻¹ came out at 0.3 to 1.9 times their measured conductivities.", "In its harmonic spectrum, by frozen waves, a mode at Γ or on the zone's boundary is too soft, beside the calculation's noise, to be sure of its frequency or that it's real."]}, "run_times": {"this_property": ["Drawing of randomly displaced supercells: 2 s on 4 vCPUs (Intel Xeon).", "r²SCAN+rVV10 single point, 70 runs: from 6 s (60 atoms, 4 k-points) to 22 s (100 atoms, 6 k-points) on 16 vCPUs (AMD EPYC), summing to 11 min.", "r²SCAN+rVV10 single point, 4 runs (60 atoms, 3 k-points): 10 to 11 s each on 4 vCPUs (AMD EPYC), summing to 42 s.", "r²SCAN DFPT permittivity and Born charges with their ground state (20 atoms, 60 k-points, further k-points of its own for the field's response): 63 s on 16 vCPUs (AMD EPYC).", "phono3py, harmonic phonons, after a fit of force constants to given forces (20 atoms, 385 q-points): 2.2 min on 16 vCPUs (AMD EPYC).", "phono3py, phonon Boltzmann transport by relaxation times with three-phonon scattering, after a fit of force constants to given forces (20 atoms, 385 q-points): 4.9 min on 16 vCPUs (AMD EPYC).", "Together these used 5.0 vCPU-hours."]}}